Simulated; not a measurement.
{"formula": "ZnS", "space_group": "P6_3mc", "property": "the band gap in the modified Becke–Johnson potential, a semilocal stand-in for a hybrid", "method": {"name": "the mBJ potential, starting from the crystal as relaxed in r²SCAN", "program": "VASP 6.6.1", "run_in": "mBJ", "in_general": "Tran and Blaha's potential (2009) is made for gaps. It is self-consistent on the ground state's structure and magnetic order, without spin–orbit coupling. In our tests against measured gaps, it erred by 0.2 eV without bias for 29 common s–p semiconductors, where r²SCAN was 0.55 too low. mBJ averaged 0.7 too low for wide-gap insulators, 0.4 for empty d shells and 1.3 for copper(I). Open d shells can be far off. VASP gives the potential and its levels, and our own scripts find the band edges.", "caveats": ["The authors of mBJ fitted its two parameters to the measured band gaps of 23 solids, and this crystal may have been among them."]}, "values": {"band_gap_in_mBJ_in_eV": 3.75, "excess_of_the_least_direct_gap_over_the_band_gap_in_mBJ_in_eV": 0}, "structure": {"cell": {"a": 3.806, "c": 6.245}, "sites": [["Zn", "2b", "1/3", "2/3", 0], ["S", "2b", "1/3", "2/3", 0.3743]], "relaxed_in": "r²SCAN", "starting_structure": "a measured one from the Crystallography Open Database"}, "notes_on_the_results": {"notes": ["Band gap in mBJ, by VASP, on the structure that r²SCAN gave: 3.75 eV, direct, at Γ.", "The potential's strength c, which follows from the cell's mean of |∇ρ|/ρ, is 1.28. Becke and Johnson's own potential has c = 1.", "Band gap in r²SCAN itself, by our DFT code in the ground state: 2.78 eV, direct, at Γ."]}, "run_times": {"this_calculation": ["VASP, mBJ ground state and band-edge search (4 atoms, 144 k-points): 50 s on 16 vCPUs (AMD EPYC)."]}}